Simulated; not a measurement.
{"material": "amorphous Ti₄₈La₃₂Nb₂₀ oxide", "family": "optical oxide films and glasses", "design": {"base": "Ti", "second": "Nb", "second_percent": 20, "third": "La", "third_percent": 32, "fourth": null, "fourth_percent": 0}, "nominal_atomic_percent": {"La": 10.88, "Nb": 6.8, "O": 65.99, "Ti": 16.33}, "method": "One cell of this glass, which learned potentials quenched from the melt and DFT then relaxed. One cell's values scatter about the glass's. Springs kept the hot anions from pairing. So fast a quench leaves more disorder than a real glass has, and the composition may really crystallise or unmix. VASP then calculated the cells in r²SCAN+rVV10 at one k-point, without spin. A cell counts as relaxed if no force is over 0.15 eV/Å. A learned potential proposes how the ions follow a strain or a field, and directions in which it slides are pinned. That can leave one cell's modulus a fifth too high. The moduli are Voigt's averages, an upper bound. Neighbours are counted within 1.32 times the cation's usual distance to its three nearest anions, and their means are over the cations. The mean bond length averages each kind of bond's median. The formation energy is from the elements' crystals and molecules, whose runs had their own cutoff and k-meshes, with no correction. The electrons' responses are plain r²SCAN's. The spectrum is of independent electrons on a finer mesh, with the empty bands raised by HSE06's shift. Tauc's line is fitted where α is 30,000 to 200,000 per cm, and no gap is given where it ends well below the cells' lowest transitions. The index is at 633 nm, from ε∞ in a finite field, with that spectrum's dispersion.", "check_against_measurements": {"summary": "Against measurements on dense films and bulk glasses of oxides and oxynitrides, this method's mean error, and its root-mean-square error in a change, were: density 1% low and 5% (45 cases); Young's modulus 18% low and 21% (29 cases); index 1% high and 3% (34 cases); dielectric constant κ 3% low and 37% (76 cases); Tauc gap 13% low and 23% (31 cases, and 1 with no value). Over amorphous materials of all sorts, they were 1% high and 2% for 50 bond lengths, and 1% high and 13% for 53 coordination numbers. No formation energy or thermal conductivity was compared.", "properties": {"density": {"bar": "met", "least_change_taken_as_resolved": "12%"}, "Young's modulus": {"bar": "missed, with an error in a change of 21% (23% among films), against a bar of 11% and 64% for predicting no change", "least_change_taken_as_resolved": "26%"}, "refractive index": {"bar": "missed, with an error in a change of 4.1% among films, against a bar of 3.5% and 19% for predicting no change", "least_change_taken_as_resolved": "7%"}, "dielectric constant κ": {"bar": "missed, with an error in a change of 37% (45% among films), against a bar of 15% and 90% for predicting no change", "least_change_taken_as_resolved": "57%"}, "Tauc gap": {"bar": "missed, with an error in a change of 23%, against a bar of 9% and 39% for predicting no change", "least_change_taken_as_resolved": "26%"}, "mean bond length": {"bar": "missed, with an error in a change of 2.7% among films, against a bar of 2% and 22% for predicting no change", "least_change_taken_as_resolved": "4%"}, "mean coordination number": {"bar": "missed, with an error in a change of 13% (15% among films), against a bar of 10% and 69% for predicting no change", "least_change_taken_as_resolved": "17%"}}}, "known_limit": "In the comparison with measurements, five of nine films with much La or Zr had a calculated κ of 1.6 to 1.8 times the measured one, though two of LaLuO₃ had a third too little. So a rise in κ that comes from adding either may not be real.", "atoms_in_the_cell": {"La": 11, "Nb": 7, "O": 68, "Ti": 17}, "density_g_per_cm3": 4.986, "youngs_modulus_gpa": 103.472, "mean_coordination": 6.171, "mean_bond_length_angstrom": 2.17, "formation_energy_ev_per_atom": -3.401, "bulk_modulus_gpa": 98.029, "shear_modulus_gpa": 39.073, "failures": [], "structure_from_the_learned_potential": {"cubic_cell_side_angstrom": 11.113, "positions_angstrom": {"La": [[6.094, 5.885, 5.719], [9.126, 11.066, 5.856], [2.217, 9.291, 10.374], [9.269, 9.082, 9.28], [5.187, 4.117, 1.224], [3.224, 5.852, 8.525], [2.475, 2.343, 9.732], [5.027, 10.886, 4.519], [3.175, 4.473, 4.329], [7.324, 5.518, 9.381], [0.46, 3.185, 2.474]], "Nb": [[9.98, 6.212, 0.778], [0.742, 2.335, 6.402], [10.581, 10.954, 1.45], [3.537, 1.109, 1.828], [0.621, 7.1, 4.045], [7.45, 0.798, 8.837], [10.975, 4.586, 8.654]], "O": [[9.447, 0.268, 8.314], [2.885, 0.045, 3.292], [4.489, 8.257, 1.457], [4.962, 9.029, 10.009], [3.599, 4.495, 10.556], [2.903, 4.764, 1.979], [5.417, 6.851, 8.196], [9.352, 3.97, 2.055], [0.47, 9.095, 8.774], [2.323, 7.348, 3.191], [0.292, 0.401, 5.765], [5.506, 0.059, 2.221], [0.474, 5.361, 1.219], [6.779, 11.026, 10.483], [3.597, 0.043, 9.085], [9.219, 4.499, 7.861], [7.346, 0.101, 4.024], [7.776, 7.067, 7.057], [7.274, 3.887, 0.06], [10.432, 1.927, 0.568], [4.867, 6.004, 3.474], [4.248, 2.475, 2.893], [9.203, 9.996, 2.308], [5.021, 3.731, 5.583], [1.08, 4.152, 7.111], [3.755, 6.431, 6.082], [8.516, 2.027, 9.886], [6.73, 4.228, 2.977], [6.7, 4.136, 7.501], [4.617, 1.887, 0.144], [0.859, 5.267, 3.967], [2.487, 6.94, 10.677], [7.917, 6.707, 4.178], [9.949, 2.443, 6.093], [1.565, 7.862, 5.691], [3.918, 3.549, 8.047], [8.291, 6.385, 1.718], [0.12, 0.839, 3.03], [5.82, 6.304, 0.139], [7.521, 1.698, 6.935], [10.251, 7.774, 11.087], [7.252, 7.958, 9.857], [1.203, 4.479, 10.01], [9.939, 8.859, 6.881], [3.658, 10.747, 0.486], [4.697, 9.428, 7.145], [2.081, 2.033, 1.137], [0.472, 9.351, 4.012], [9.664, 5.183, 10.293], [8.554, 8.975, 4.597], [2.09, 1.392, 7.41], [2.577, 8.09, 7.909], [0.963, 0.498, 9.986], [5.731, 1.566, 8.846], [8.218, 4.303, 5.101], [1.549, 2.643, 4.78], [10.487, 6.713, 5.573], [9.675, 10.757, 10.847], [4.586, 8.571, 4.559], [11.072, 2.59, 8.695], [7.907, 1.435, 1.584], [10.303, 7.353, 2.765], [4.626, 1.123, 6.429], [7.095, 8.816, 1.831], [0.331, 6.413, 8.237], [7.215, 10.065, 8.038], [0.852, 9.886, 1.18], [2.706, 10.26, 5.773]], "Ti": [[8.2, 4.962, 3.234], [8.38, 3.398, 6.618], [8.575, 2.767, 0.615], [0.583, 8.007, 7.356], [3.429, 0.06, 7.234], [8.955, 7.606, 5.824], [5.275, 2.865, 7.164], [10.439, 1.111, 9.777], [4.116, 7.572, 3.074], [3.369, 8.249, 6.201], [8.501, 8.127, 2.9], [1.233, 10.835, 4.304], [4.964, 0.274, 10.411], [5.894, 8.611, 8.49], [2.233, 5.373, 0.379], [5.962, 8.027, 0.34], [7.288, 10.946, 2.262]]}}, "structure_relaxed_by_dft": {"cubic_cell_side_angstrom": 11.076, "positions_angstrom": {"La": [[6.067, 5.872, 5.697], [9.117, 11.047, 5.823], [2.266, 9.251, 10.361], [9.221, 9.039, 9.226], [5.165, 4.124, 1.249], [3.171, 5.786, 8.465], [2.488, 2.334, 9.709], [5.048, 10.818, 4.524], [3.149, 4.491, 4.326], [7.263, 5.508, 9.346], [0.484, 3.177, 2.449]], "Nb": [[9.918, 6.15, 0.801], [0.749, 2.368, 6.383], [10.563, 10.92, 1.44], [3.551, 1.11, 1.841], [0.574, 7.055, 4.046], [7.441, 0.79, 8.801], [10.905, 4.56, 8.684]], "O": [[9.429, 0.275, 8.268], [2.891, 0.034, 3.292], [4.433, 8.236, 1.425], [4.96, 8.993, 9.949], [3.613, 4.483, 10.51], [2.879, 4.73, 1.973], [5.365, 6.783, 8.179], [9.345, 4.028, 2.015], [0.483, 9.094, 8.796], [2.331, 7.266, 3.25], [0.311, 0.41, 5.738], [5.491, 0.093, 2.223], [0.491, 5.384, 1.224], [6.78, 10.999, 10.464], [3.599, 0.039, 9.05], [9.177, 4.539, 7.823], [7.341, 0.139, 4.015], [7.691, 7.145, 7.074], [7.224, 3.88, 0.04], [10.408, 1.917, 0.565], [4.876, 5.965, 3.419], [4.215, 2.497, 2.903], [9.155, 9.973, 2.289], [5.016, 3.707, 5.541], [1.124, 4.144, 7.111], [3.712, 6.375, 6.041], [8.503, 2.027, 9.85], [6.752, 4.18, 2.976], [6.671, 4.136, 7.472], [4.627, 1.901, 0.161], [0.811, 5.223, 3.931], [2.495, 6.916, 10.62], [7.835, 6.727, 4.171], [9.923, 2.461, 6.064], [1.515, 7.786, 5.706], [3.908, 3.505, 7.998], [8.218, 6.388, 1.728], [0.131, 0.825, 3.024], [5.79, 6.288, 0.148], [7.491, 1.71, 6.914], [10.146, 7.679, 10.997], [7.224, 7.921, 9.83], [1.218, 4.452, 10.001], [9.942, 8.807, 6.86], [3.67, 10.727, 0.478], [4.692, 9.351, 7.092], [2.088, 2.015, 1.125], [0.454, 9.288, 4.011], [9.644, 5.038, 10.296], [8.526, 8.976, 4.597], [2.087, 1.38, 7.378], [2.578, 8.075, 7.886], [0.984, 0.506, 9.98], [5.719, 1.552, 8.813], [8.192, 4.343, 5.106], [1.549, 2.653, 4.754], [10.361, 6.634, 5.486], [9.653, 10.707, 10.789], [4.591, 8.504, 4.547], [11.025, 2.597, 8.659], [7.894, 1.48, 1.576], [10.248, 7.325, 2.72], [4.617, 1.088, 6.408], [7.043, 8.81, 1.831], [0.314, 6.387, 8.235], [7.19, 10.038, 8.001], [0.855, 9.83, 1.181], [2.685, 10.179, 5.751]], "Ti": [[8.186, 4.97, 3.247], [8.356, 3.41, 6.606], [8.559, 2.806, 0.587], [0.61, 7.996, 7.4], [3.392, 0.048, 7.21], [8.893, 7.607, 5.813], [5.272, 2.842, 7.111], [10.415, 1.09, 9.743], [4.106, 7.53, 3.043], [3.341, 8.203, 6.152], [8.456, 8.118, 2.884], [1.243, 10.773, 4.299], [4.971, 0.302, 10.374], [5.885, 8.548, 8.425], [2.238, 5.359, 0.368], [5.936, 8.015, 0.328], [7.281, 10.955, 2.249]]}}, "run_times": ["melt and quench on the learned potential PET-MAD-S 1.6 (with VASP's single points, to correct its pressure), 6 runs (100 to 103 atoms): 5,278 to 10,939 s each on 4 vCPUs (AMD EPYC, Intel Xeon).", "r²SCAN+rVV10 relaxation in VASP, 6 runs (100 to 103 atoms): 1,056 to 2,836 s each on 16 vCPUs (AMD EPYC, Intel Xeon).", "r²SCAN response to a field in VASP, 4 runs (100 to 103 atoms): 2,332 to 4,743 s each on 16 vCPUs (AMD EPYC, Intel Xeon).", "r²SCAN+rVV10 force constants in VASP, 4 runs (100 to 103 atoms): 990 to 1,587 s each on 16 vCPUs (AMD EPYC).", "r²SCAN+rVV10 elastic constants in VASP, 5 runs (100 to 103 atoms): 1,366 to 3,740 s each on 16 vCPUs (AMD EPYC, Intel Xeon).", "HSE06 levels in VASP, 4 runs (100 to 103 atoms): 352 to 625 s each on 16 vCPUs (AMD EPYC, Intel Xeon).", "r²SCAN optical spectrum in VASP, 4 runs (100 to 103 atoms): 1,161 to 1,531 s each on 16 vCPUs (AMD EPYC).", "r²SCAN response to a field in VASP (again, by damped steps, as the Born charges had missed their sum rule) (103 atoms): 7,675 s on 16 vCPUs (AMD EPYC).", "r²SCAN+rVV10 elastic constants in VASP, with no result: 2,805 s on 16 vCPUs (AMD EPYC)."]}